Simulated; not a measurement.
{"formula": "Zn4CoO5", "space_group": "P3m1", "property": "a calculation that gave no result", "of": {"calculation": "a slab", "settings": {"faces": 3, "most_electrons": 3000, "hybrid_electrons": 1200, "states": true, "thickness": 12, "hybrid": true}, "face": "(0 0 0 1)", "cut": "2 of 2"}, "method": {"name": "a slab, for the crystal as relaxed in r²SCAN+U (U = 2.3 eV on Co)", "program": "dft"}, "notes": ["The remaining notes are on the crystal's structure and ground state.", "A non-collinear magnetic order, of which none was calculated, may be lower.", "In our tests on oxides, the gap in r²SCAN with a U missed measured ones by 0.5 eV on average, and was about as often too wide as too narrow.", "r²SCAN+U can choose the wrong magnetic order, or give one to a crystal that really has none."], "caution": "The crystal's structure or ground state is in some doubt; see the notes after the results.", "structure": {"cell": {"a": 3.238, "c": 26.08}, "sites": [["Zn", "1a", 0, 0, 0], ["Zn", "1a", 0, 0, 0.2006], ["Zn", "1a", 0, 0, 0.4012], ["Zn", "1a", 0, 0, 0.6008], ["Zn", "1a", 0, 0, 0.8004], ["Zn", "1b", "1/3", "2/3", 0.501], ["Zn", "1b", "1/3", "2/3", 0.7006], ["Zn", "1b", "1/3", "2/3", 0.9002], ["Co", "1b", "1/3", "2/3", 0.1001], ["Co", "1b", "1/3", "2/3", 0.3008], ["O", "1a", 0, 0, 0.0757], ["O", "1a", 0, 0, 0.2764], ["O", "1a", 0, 0, 0.4772], ["O", "1a", 0, 0, 0.6767], ["O", "1a", 0, 0, 0.8763], ["O", "1b", "1/3", "2/3", 0.1767], ["O", "1b", "1/3", "2/3", 0.3774], ["O", "1b", "1/3", "2/3", 0.577], ["O", "1b", "1/3", "2/3", 0.7765], ["O", "1b", "1/3", "2/3", 0.9761]], "relaxed_in": "r²SCAN+U (U = 2.3 eV on Co)", "starting_structure": "a calculated one from the Materials Project"}, "ground_state": {"method": "r²SCAN+U", "program": "dft", "energy_above_hull_meV_per_atom": 2, "magnetic_order": "antiferromagnetic"}, "notes_on_the_results": {"notes": ["The slab of (0 0 0 1) gave no values. A run needed more time or memory than it was given.", "The remaining notes are on the crystal's structure and ground state.", "In its magnetic order, a distortion shifts atoms by up to 0.01 Å, which is averaged out in the structure that is given."]}, "run_times": {"this_calculation": ["The learned potential PET-OMat, first guess at the structure, which DFT may not use (80 atoms): 11 s on 4 vCPUs (Intel Xeon).", "The learned potential PET-OMat, screening and relaxations of candidate slabs, 5 runs: from 10 s (at most 96 atoms) to 7.3 min (at most 200 atoms, 4 faces) on 16 vCPUs (AMD EPYC), summing to 14 min.", "r²SCAN+U single point, 4 runs (240 atoms, 10 k-points, spin-polarised, cell with vacuum): 15 to 25 min each on 32 vCPUs (Intel Xeon), summing to 77 min.", "r²SCAN+U single point, 5 runs (spin-polarised): from 2.3 min (80 atoms, 60 k-points) to 15 min (160 atoms, 10 k-points, cell with vacuum) on 16 vCPUs, summing to 40 min.", "r²SCAN+U relaxation in a fixed cell, 4 runs (spin-polarised, 5 steps): from 6.7 min to 14 min (both of those: 160 atoms, 4 k-points, cell with vacuum) on 16 vCPUs, summing to 42 min.", "r²SCAN+U relaxation in a fixed cell, 4 runs (4 k-points, spin-polarised, cell with vacuum): from 14 min (240 atoms, 5 steps) to 56 min (240 atoms, 8 steps) on 32 vCPUs (Intel Xeon), summing to 1.8 h.", "r²SCAN+U single point with band energies, 3 runs (240 atoms, 10 k-points, spin-polarised, cell with vacuum): from 27 min (bands at 11 k-points) to 33 min (bands at 14 k-points) on 32 vCPUs (Intel Xeon), summing to 87 min.", "r²SCAN+U single point with band energies, 2 runs (80 atoms, bands at 1 k-point, spin-polarised): 51 s (12 k-points) and 58 s (30 k-points) on 16 vCPUs.", "r²SCAN+U single point, unfinished (160 atoms, 25 k-points, spin-polarised, cell with vacuum): 33 min on 32 vCPUs (Intel Xeon).", "r²SCAN+U single point, with its SCF unconverged, 2 runs (160 atoms, 25 k-points, spin-polarised, cell with vacuum): 6.6 to 17 h each on 32 vCPUs (Intel Xeon).", "r²SCAN+U single point, out of memory (160 atoms, 25 k-points, spin-polarised, cell with vacuum): 31 s on 32 vCPUs (Intel Xeon).", "HSE06 single point with band energies (80 atoms, 9 k-points, bands at 3 k-points, spin-polarised): 4.5 min on 32 vCPUs (AMD EPYC).", "Together these used 956 vCPU-hours."]}}